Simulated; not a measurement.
{"formula": "SrV2O6", "space_group": "C2/c", "property": "lattice thermal conductivity", "of": {"temperature_K": 300}, "method": {"name": "the phonons' Boltzmann equation by relaxation times, with three-phonon and isotope scattering, and wave-like tunnelling between branches, on forces from r²SCAN", "program": "The DFT code and phono3py 4.13, with our own scripts for the force constants", "known_error": "In our tests near 300 K, some in PBEsol, crystals that were too anharmonic for this method or had imaginary modes came out at 0.3 to 4 times the measured value."}, "notes": ["The crystal is taken as perfectly ordered, and any mixing of its elements on one kind of site, as in a solid solution, would usually lower the conductivity, and greatly if their masses differ widely.", "An element's sites are numbered in the order in which the structure lists them.", "Wavevectors q are in the reciprocal axes of the conventional cell.", "The remaining notes are on the crystal's structure and ground state.", "In our tests on thirteen oxides of pentavalent V, the gap in r²SCAN was from 13% narrower than the measured one to 30% wider, and more often wider."], "caution": "Some of these results are doubtful; see the notes after them.", "structure": {"cell": {"a": 10.845, "b": 10.483, "c": 5.916, "beta": 109.01}, "sites": [["Sr", "4e", 0, 0.1231, 0.25], ["V", "8f", 0.2013, 0.4263, 0.2308], ["O", "8f", 0.1366, 0.0597, 0.6651], ["O", "8f", 0.1408, 0.4942, 0.45], ["O", "8f", 0.1598, 0.2757, 0.2019]], "relaxed_in": "r²SCAN", "starting_structure": "a calculated one from the Alexandria database"}, "values": {"conductivity_W_per_m_K": null}, "ground_state": {"method": "r²SCAN", "program": "dft", "energy_above_hull_meV_per_atom": 22, "magnetic_order": "none"}, "notes_on_the_results": {"notes": ["The conductivity isn't settled, since the fitted force constants give imaginary phonons, among them one of 12i cm⁻¹ at q = (0, 0, 1/6) (in the Brillouin zone of C2/c), moving the atoms mostly along b, with 36% of its kinetic energy on O (15% on O3 and 12% on O2), 36% on V and 28% on Sr, so the crystal may be unstable at 0 K in this method, though the error from the fit or the k-points can be as large in a soft mode.", "With the imaginary modes simply left out, phono3py gives 1.6 W/(m K) at 300 K, as a mean over directions, with principal values from 0.93 to 2.7. That is by relaxation times and tunnelling, and without four-phonon scattering. It may be far off, and counts as no value. In our test in DFT, five real crystals with modes of up to 110i cm⁻¹ came out at 0.3 to 1.9 times their measured conductivities.", "Its harmonic spectrum, by frozen waves, leaves it unsettled whether any mode is imaginary.", "The remaining notes are on the crystal's structure and ground state.", "The crystal lies 22 meV per atom above another structure of this formula, a measured one (COD 1540209) in space group Pnma."]}, "run_times": {"this_property": ["Drawing of randomly displaced supercells: 2 s on 4 vCPUs (Intel Xeon).", "r²SCAN single point, 64 runs: from 10 s (90 atoms, 2 k-points) to 33 s (90 atoms, 2×2×2 k-mesh) on 16 vCPUs, summing to 15 min.", "r²SCAN single point, 18 runs: from 19 s to 30 s (both of those: 54 atoms, 4 k-points) on 4 vCPUs (AMD EPYC), summing to 7.6 min.", "r²SCAN DFPT permittivity and Born charges with their ground state (18 atoms, 36 k-points, further k-points of its own for the field's response): 12 s on 16 vCPUs (AMD EPYC).", "phono3py, harmonic phonons, after a fit of force constants to given forces (18 atoms, 350 q-points): 1.9 min on 16 vCPUs (AMD EPYC).", "phono3py, phonon Boltzmann transport by relaxation times with three-phonon scattering, after a fit of force constants to given forces (18 atoms, 350 q-points): 4.5 min on 16 vCPUs (AMD EPYC).", "Together these used 6.4 vCPU-hours."]}}